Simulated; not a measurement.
{"film": "amorphous Ga₂O₃", "defect": "one H in an oxygen vacancy", "method": "Plane-wave PAW DFT in VASP 6.6.1, with the potentials In_d, Ga_d_GW, Zn, O and H, at 450 eV, in a periodic amorphous cell of about 72 metal atoms, made self-consistent at the one k-point (¼, ¼, ¼). Each run begins with a rough one in PBEsol, which in a charged cell gives a BRMIX warning, as it starts from neutral atoms. Every run is a single point at a structure that r²SCAN relaxed in our DFT code, in a cell that a learned potential had quenched. A defect's structure is a minimum from a search about one site. It needn't be the lowest there, nor its charge the stable one. The cell has one defect for about 100 O, and a uniform background cancels any charge. Its O are matched to the perfect film's by the least movement, which also names any vacant site, and a distance from the defect is from the nearest of that site and its H. r²SCAN and LAK are meta-GGAs, and HSE06 is a screened hybrid. A hyperfine coupling, as ESR or ENDOR sees it, is between the cell's one unpaired electron and a nucleus, with the atoms at rest, scalar relativity and no spin–orbit coupling. It has an isotropic (Fermi contact) part and a dipolar one, and its principal values include both. The core's polarisation is included for O, and left out for the metals. The nuclear g-factors are 5.586 for ¹H, −0.758 for ¹⁷O, 1.231 for ¹¹⁵In, 1.344 for ⁶⁹Ga and 0.350 for ⁶⁷Zn, from PySCF's table. An atom's spin is that within its own sphere, so the atoms' spins add up to less than one, and H's small sphere holds only about 37% of a neutral H atom's. The spread is the share of the atoms over which the spin lies, by the participation ratio of their spins' sizes. The pattern's standard deviation is that in field of all the ESR lines together, resolved splittings included, from the couplings of all the cell's In, Ga and H, taken as those isotopes, over all directions, at a g of 2 and in a much greater field. It isn't one line's width, and where one nucleus gives most of it, ESR may see separate lines. In, Ga and Zn count as bonded to O within 2.65, 2.35 and 2.5 Å, and to H within 2.45, 2.2 and 2.25, and H to O within 1.3.", "film's_making": "The film is modelled by 8 cubic, periodic and stoichiometric cells of 180 atoms, with no surface and no hydrogen of their own. A learned potential cooled each from a melt, at 10 K/ps from 1,900 to 700 K, at no pressure. r²SCAN relaxed the cells to zero pressure, though a cube keeps a shear stress of about 1 GPa, and aged them: it put a vacancy (neutral, and +2) or a proton at each O, or a hydride beside each metal atom, relaxed, undid that and relaxed again, and kept any form that was over 0.04 eV lower with no O–O or metal–metal bond. A wider search can still find lower ones. A sputtered or ALD film isn't made so, and its structure may differ.", "known_errors": "Such a form is almost never the stable one, and many sites have none. Of about 2,100, 99% lay over the mean of the two neighbouring charges in HSE06, and a neutral H atom by 1.7 to 3.2 eV. In eight small radicals in r²SCAN, each element's largest principal values were on average within 3% of those of PySCF with all electrons. In another, whose spin lies in a p orbital of O, r²SCAN's isotropic part there was 50% too large, and HSE06's 4%. At a Zn with spin in its d shell, the core's term that is left out can exceed the isotropic coupling. In six defects' cells in r²SCAN, four k-points moved the largest isotropic coupling by at most 3%, though in three the gap closed, so a larger cell, which wasn't tried, might not hold the electron so. LAK's and HSE06's values are at r²SCAN's structure, and would differ at their own. No second code has repeated a film.", "lab_check": "Against the largest principal values at ten nuclei, of interstitial Zn in ZnSe, H in CaF₂, muonium in MgO and the radicals ZnH, GaO and InO, HSE06's median miss was 5%, with eight within 30%, which passes our bars of 15% and three quarters. r²SCAN's was 5%, and LAK's 6%. But the only Ga and In among them, in GaO and InO, were 46 and 68% too small in HSE06, 30 and 44% in r²SCAN, and 10 and 12% in LAK. We found no measured coupling of a vacancy, or in a film.", "series": "Hyperfine couplings: single H atoms in oxygen vacancies in amorphous Ga₂O₃", "cell": {"name": "cell 1, site 178", "atoms_with_no_defect": "Ga72 O108", "side_Å": 12.95, "film's_density_g/cm³": 5.26}, "charge": "0", "hydrogen_is": "H on metal", "metals_about_the_vacant_site_in_the_perfect_film": "Ga3", "atoms_within_4_Å_of_the_defect_or_described_below,_by_their_numbers_in_this_cell,_xyz_in_Å": "the vacant site: -0.47 0.25 -0.34; H 179: 0.00 0.00 0.00; Ga 6: -0.23 -1.10 -1.27; Ga 58: 0.96 0.51 1.30; Ga 31: -1.96 1.13 -1.34; O 94: 2.24 -0.79 0.85; O 177: -1.10 1.11 2.07; O 173: -0.98 2.67 -1.23; O 116: 1.02 2.32 0.76; O 157: -0.74 -2.69 -0.52; O 137: -0.17 -0.51 -3.12; O 140: -3.17 1.29 0.03; O 95: 1.38 -2.09 -1.51; Ga 17: 0.91 2.80 -1.13; O 141: 2.02 1.44 -2.03; Ga 40: -2.52 2.10 1.57; O 170: -2.98 0.18 -2.57; Ga 12: 2.91 -1.56 -0.74; O 114: 1.20 0.41 3.15; Ga 0: 1.43 0.48 -3.53; O 136: -3.54 -2.07 -0.44; Ga 35: -0.27 1.40 3.68; Ga 49: 0.84 -3.81 -0.77; Ga 32: 0.14 -1.80 -4.48", "about_this_form": ["A wider search in r²SCAN has since found a lower form at this site and charge."], "electrons": "one more than O²⁻, OH⁻, H⁻ and H₂ need", "energy_over_the_mean_of_the_two_neighbouring_charges'_forms_in_HSE06_in_dft,_which_is_positive_if_this_form_is_never_the_stable_one_eV": 1.41, "spin's_spread": {"r²SCAN": 0.05, "LAK": 0.05, "HSE06": 0.046}, "atom_with_the_most_spin_in_its_sphere": {"r²SCAN": "Ga 31", "LAK": "Ga 31", "HSE06": "Ga 31"}, "nuclei,_which_are_any_H_and_the_atoms_with_the_most_spin_or_contact_density": [{"nucleus": "¹H of atom 179", "neighbours_(and_how_many_O_each_metal_has)": "Ga at 1.69 Å (4 O), Ga at 1.69 Å (3 O); nearest O at 2.52 and 2.60 Å", "spin_in_s,_p_and_d": {"r²SCAN": "0.029 0.004 0.000", "LAK": "0.026 0.004 0.000", "HSE06": "0.028 0.004 0.000"}, "isotropic_coupling_MHz": {"r²SCAN": 119, "LAK": 104, "HSE06": 111}, "principal_values_MHz": {"r²SCAN": [108, 109, 140], "LAK": [92, 93, 126], "HSE06": [99, 100, 133]}}, {"nucleus": "⁶⁹Ga of atom 31", "neighbours": "O at 1.83, 1.83 and 1.87 Å; nearest metal Ga at 2.82 Å", "from_the_defect_Å": 2.0, "in_the_perfect_film": "O at 1.83, 1.84, 1.85 and 1.87 Å; nearest metal Ga at 3.07 Å", "moved_from_there_Å": 0.23, "spin_in_s,_p_and_d": {"r²SCAN": "0.074 0.076 0.015", "LAK": "0.076 0.079 0.015", "HSE06": "0.075 0.080 0.017"}, "isotropic_coupling_MHz": {"r²SCAN": 1448, "LAK": 1478, "HSE06": 1442}, "principal_values_MHz": {"r²SCAN": [1392, 1398, 1554], "LAK": [1417, 1422, 1595], "HSE06": [1384, 1389, 1552]}}, {"nucleus": "⁶⁹Ga of atom 6", "neighbours": "O at 1.84, 1.90 and 1.94 Å; H at 1.69 Å; nearest metal Ga at 2.82 Å", "from_the_defect_Å": 1.66, "in_the_perfect_film": "O at 1.85, 1.88, 1.90, 2.00 and 2.02 Å; nearest metal Ga at 2.77 Å", "moved_from_there_Å": 0.8, "spin_in_s,_p_and_d": {"r²SCAN": "0.042 0.042 0.013", "LAK": "0.041 0.041 0.012", "HSE06": "0.044 0.044 0.014"}, "isotropic_coupling_MHz": {"r²SCAN": 840, "LAK": 808, "HSE06": 851}, "principal_values_MHz": {"r²SCAN": [797, 809, 913], "LAK": [762, 775, 888], "HSE06": [806, 819, 928]}}, {"nucleus": "⁶⁹Ga of atom 58", "neighbours": "O at 1.87, 1.88, 1.89 and 2.28 Å; H at 1.69 Å; nearest metal Ga at 2.83 Å", "from_the_defect_Å": 1.69, "in_the_perfect_film": "O at 1.89, 1.92, 1.93, 1.94 and 2.02 Å; nearest metal Ga at 2.79 Å", "moved_from_there_Å": 0.48, "spin_in_s,_p_and_d": {"r²SCAN": "0.039 0.038 0.009", "LAK": "0.037 0.038 0.008", "HSE06": "0.038 0.039 0.009"}, "isotropic_coupling_MHz": {"r²SCAN": 754, "LAK": 707, "HSE06": 715}, "principal_values_MHz": {"r²SCAN": [727, 730, 806], "LAK": [679, 682, 759], "HSE06": [687, 690, 767]}}, {"nucleus": "¹⁷O of atom 170", "neighbours_(and_how_many_O_each_metal_has)": "Ga at 1.86 Å (4 O), Ga at 1.87 Å (3 O), Ga at 1.91 Å (4 O)", "from_the_defect_Å": 3.36, "in_the_perfect_film": "Ga at 1.86 Å (4 O), Ga at 1.87 Å (4 O), Ga at 1.90 Å (4 O)", "moved_from_there_Å": 0.24, "spin_in_s,_p_and_d": {"r²SCAN": "0.008 0.060 0.000", "LAK": "0.008 0.063 0.000", "HSE06": "0.008 0.057 0.000"}, "isotropic_coupling_MHz": {"r²SCAN": -71.8, "LAK": -73.2, "HSE06": -70.4}, "principal_values_MHz": {"r²SCAN": [-59.3, -59.5, -96.6], "LAK": [-60.9, -61.2, -97.6], "HSE06": [-57.9, -58.4, -94.8]}}, {"nucleus": "¹⁷O of atom 137", "neighbours_(and_how_many_O_each_metal_has)": "Ga at 1.91 Å (5 O), Ga at 1.93 Å (4 O), Ga at 1.94 Å (3 O)", "from_the_defect_Å": 2.9, "in_the_perfect_film": "Ga at 1.87 Å (4 O), Ga at 1.88 Å (4 O), Ga at 2.02 Å (5 O)", "moved_from_there_Å": 0.37, "spin_in_s,_p_and_d": {"r²SCAN": "0.011 0.043 0.000", "LAK": "0.011 0.046 0.000", "HSE06": "0.011 0.041 0.000"}, "isotropic_coupling_MHz": {"r²SCAN": -103, "LAK": -104, "HSE06": -104}, "principal_values_MHz": {"r²SCAN": [-94, -94, -120], "LAK": [-95, -95, -121], "HSE06": [-95, -95, -121]}}, {"nucleus": "⁶⁹Ga of atom 32", "neighbours": "O at 1.84, 1.89, 1.91, 1.91 and 2.30 Å; nearest metal Ga at 2.79 Å", "from_the_defect_Å": 4.67, "in_the_perfect_film": "O at 1.83, 1.88, 1.90 and 1.93 Å; nearest metal Ga at 2.77 Å", "moved_from_there_Å": 0.18, "spin_in_s,_p_and_d": {"r²SCAN": "0.005 0.004 0.001", "LAK": "0.005 0.004 0.001", "HSE06": "0.004 0.004 0.001"}, "isotropic_coupling_MHz": {"r²SCAN": 97, "LAK": 90, "HSE06": 82}, "principal_values_MHz": {"r²SCAN": [94, 94, 103], "LAK": [86, 86, 96], "HSE06": [79, 79, 88]}}], "ESR_pattern's_standard_deviation_mT": {"whole": {"r²SCAN": 73.6, "LAK": 73.2, "HSE06": 73.0}, "without_the_nucleus_that_adds_most": {"r²SCAN": 45.5, "LAK": 43.2, "HSE06": 44.7}}, "run_times": ["r²SCAN single point with spin, and hyperfine couplings, in VASP (180 atoms): 2,091 s on 16 vCPUs (AMD EPYC).", "LAK single point with spin, and hyperfine couplings, in VASP (180 atoms): 1,656 s on 16 vCPUs (Intel Xeon).", "HSE06 single point with spin, and hyperfine couplings, in VASP (180 atoms): 4,577 s on 32 vCPUs (AMD EPYC)."]}